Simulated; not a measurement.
{"formula": "V2MnRh9", "space_group": "P4/mmm", "property": "altermagnetism and spin splitting", "method": {"name": "r²SCAN", "program": "dft", "known_error": "Its classing of a given order agreed with a second analysis for all 137 antiferromagnets in our tests, so it is as sure as the calculated order and structure."}, "notes": ["In the calculated order, spins are parallel out to 10.70 Å, and opposed in 1/3 of the Mn–Mn pairs at 11.35 Å and in half at 11.97 Å. The real crystal's pattern can be another.", "The remaining notes are on the crystal's structure and ground state.", "r²SCAN can give a metal moments that are too large, or that the real one lacks, and can choose the wrong order."], "caution": "The crystal's structure or ground state is in some doubt; see the notes after the results.", "structure": {"cell": {"a": 3.784, "c": 11.354}, "sites": [["V", "2g", 0, 0, 0.3298], ["Mn", "1a", 0, 0, 0], ["Rh", "1c", 0.5, 0.5, 0], ["Rh", "2e", 0, 0.5, 0.5], ["Rh", "2h", 0.5, 0.5, 0.3358], ["Rh", "4i", 0, 0.5, 0.1726]], "relaxed_in": "r²SCAN", "starting_structure": "a calculated one from the Alexandria database"}, "values": {"is_altermagnet": false, "largest_spin_moment_within_a_sphere_μB": 3.8}, "ground_state": {"method": "r²SCAN", "program": "dft", "energy_above_hull_meV_per_atom": 0, "magnetic_order": "antiferromagnetic", "kind_of_order_is_decided_in_this_method": false}, "notes_on_the_results": {"notes": ["It isn't an altermagnet, since a translation takes one spin's atoms to the other's, which makes the two spins' bands the same at every k-point. None of the orders that were searched is one.", "The remaining notes are on the crystal's structure and ground state.", "The magnetic order is undecided, since the lowest states are too close to rank with confidence."]}}